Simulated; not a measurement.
{"formula": "Ba8Sr2Ag", "space_group": "C2/m", "property": "magnetic moments under pressure", "method": {"name": "r²SCAN, from cells of slightly less and more volume with the shape and atoms relaxed, at 0 K", "program": "dft", "known_error": "In our tests of r²SCAN on three strongly magnetic metals, the net moment's fall with pressure was within 12% of the measured one in two of them, but three times too small in YFe₂, and in 29 crystals whose d ln m/d ln V was 1 or more, another meta-GGA found no magnetic order in half, and typically differed by a factor of two in the rest."}, "notes": ["The remaining notes are on the crystal's structure and ground state.", "r²SCAN can give a metal moments that are too large, or that the real one lacks, and can choose the wrong order."], "caution": "The crystal's structure or ground state is in some doubt; see the notes after the results.", "values": {"log_moment_slope_with_log_volume": -0.19, "hydrostatic_bulk_modulus_GPa": 9.5}, "structure": {"cell": {"a": 28.067, "b": 4.637, "c": 10.641, "beta": 104.33}, "sites": [["Ba", "4i", 0.0906, 0, 0.5921], ["Ba", "4i", 0.1204, 0, 0.024], ["Ba", "4i", 0.3119, 0, 0.6142], ["Ba", "4i", 0.4812, 0, 0.7694], ["Sr", "4i", 0.2818, 0, 0.1764], ["Ag", "2a", 0, 0, 0]], "relaxed_in": "r²SCAN", "starting_structure": "a calculated one from the Alexandria database"}, "ground_state": {"method": "r²SCAN", "program": "dft", "energy_above_hull_meV_per_atom": 7, "magnetic_order": "ferromagnetic", "kind_of_order_is_decided_in_this_method": false}, "notes_on_the_results": {"notes": ["With 2% less and more volume (steps of 0.02 in ln V), and the shape and atoms relaxed, in the same magnetic order, the pressure changes by +0.20 and −0.19 GPa, which is a bulk modulus of 9.5 GPa. Each 1% of volume changes a by 0.28%, b by 0.32% and c by 0.41%, and the angles too.", "The integral of the spin density's size, which is 0.63 μB per atom, changes by +0.35% when squeezed and by −0.40% when stretched, so d ln m/d ln V is −0.19. The net moment changes by +0.002 and −0.002 μB per formula unit.", "The remaining notes are on the crystal's structure and ground state.", "The crystal's relaxation moved far from the starting structure.", "The magnetic order is undecided, since a rougher run with opposed spins, which are slight within the atomic spheres, ended near or below parallel spins and wasn't followed up.", "In its magnetic order, a distortion shifts atoms by up to 0.04 Å, which is averaged out in the structure that is given."]}, "run_times": {"this_property": ["r²SCAN relaxation in a fixed cell, 9 runs (22 atoms, 84 k-points, spin-polarised): from 8.5 min (1 step) to 18 min (4 steps) on 16 vCPUs, summing to 1.9 h."]}}